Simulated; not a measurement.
{"formula": "CaCoZn11", "space_group": "C2/m", "property": "magnetic ground state among collinear orders", "method": {"name": "r²SCAN", "program": "dft", "known_error": "On metals of V to Ni other than oxides and halides in our tests, it told rightly whether a magnet has a net moment or is an antiferromagnet in 82 of 96, made strong magnets' net moments 14% too large on average, and gave moments to 13 of 22 that have no magnetic order. Its competing phases and elements may have used any of our builds. Put on one zero, their energies agreed within 0.13 meV per atom in nine of ten, but about one magnetic run in fifty ended in another state."}, "notes": ["The moments are spins alone, and a site's is that within a sphere whose radius is about 0.4 of its atom's shortest bond.", "r²SCAN puts the magnetic metals Cr, Fe and Co too low in energy beside many of their compounds, so one that has been made can seem unstable, most of all where that element is among its competing phases.", "Plain r²SCAN's moments in the antiferromagnetic metals that we tested were about right where the measured ones are large, but 1 to 2 μB too high where those are about 2 μB or less. Plain r²SCAN also gives moments, small or large, to many metals that have no magnetic order."], "caution": "Some of these results are doubtful; see the notes after them.", "structure": {"cell": {"a": 5.007, "b": 12.504, "c": 6.703, "beta": 112.04}, "sites": [["Ca", "2a", 0, 0, 0], ["Co", "2d", 0, 0.5, 0.5], ["Zn", "2c", 0, 0, 0.5], ["Zn", "4e", 0.25, 0.25, 0], ["Zn", "8j", 0.103, 0.3908, 0.2243], ["Zn", "8j", 0.1971, 0.1726, 0.3588]], "relaxed_in": "r²SCAN", "starting_structure": "a calculated one from the Alexandria database"}, "values": {"magnetic_order": "antiferromagnetic", "kind_of_order_is_decided_in_this_method": true, "net_moment_μB_per_formula_unit": 0.0, "site_moments_μB": {"Co": [1.27, -1.27]}, "list_of_orders": [{"order": "the ground state's order (spins opposed in none of the Co–Co pairs at 5.01 Å, none at 6.68 Å, none at 6.70 Å and all at 6.74 Å)", "energy_meV_per_magnetic_atom": -25}, {"order": "spins opposed in none of the Co–Co pairs at 5.01 Å, all at 6.68 Å, all at 6.70 Å and none at 6.74 Å", "energy_meV_per_magnetic_atom": -22}, {"order": "spins opposed in none of the Co–Co pairs at 5.01 Å, all at 6.68 Å, all at 6.70 Å and all at 6.74 Å", "energy_meV_per_magnetic_atom": -15.7}, {"order": "parallel spins", "energy_meV_per_magnetic_atom": 0}, {"order": "spins opposed in all of the Co–Co pairs at 5.01 Å, none at 6.68 Å, all at 6.70 Å and half at 6.74 Å", "energy_meV_per_magnetic_atom": 5.3}]}, "ground_state": {"method": "r²SCAN", "program": "dft", "energy_above_hull_meV_per_atom": 50}, "notes_on_the_results": {"notes": ["By their coarse meshes of k-points, the list's energies can be several meV off.", "Spins are parallel out to 6.70 Å, and opposed in all of the Co–Co pairs at 6.73 Å and in all at 8.81 Å. The spins form alternating (010) layers, 6.3 Å apart.", "This is the lowest state found from seven collinear starts. The list's distances and energies, per Co, are from rougher runs with fewer k-points, on the structure relaxed from parallel spins. With the two compared states relaxed and with the full k-points, this state lies 33 meV per Co below parallel spins. The list leaves out further states, from +12.2 up."]}}